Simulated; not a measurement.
{"formula": "V3Cr3Ga2", "space_group": "R32", "property": "surface energy and work function", "of": {"face": "(0 1 -1 2)", "terminations": ["VCr, with 2 Ga at 0.83 Å beneath it as cut", "VCr, with VCr at 0.88 Å and 2 Ga at 1.70 Å beneath it as cut"]}, "method": {"name": "r²SCAN on a slab", "program": "dft", "known_error": "In our r²SCAN tests on four faces of Fe and Ni, work functions were 0.25 to 1.0 eV too low, and Fe's mean surface energy matched measurement; other magnets' are untested."}, "notes": ["The slab was started in the crystal's magnetic order, and no other was tried at the face.", "The surface stress is rough: in our test on one face of a metal, it went from 0.8 to 1.9 N/m with the mesh and the thickness.", "The moments are sizes, for each element's outermost atoms, however deep those lie. Each is within a sphere whose radius is about 0.4 of its atom's shortest bond, so a change in that bond at the face changes the value by that alone.", "The cut breaks 18.3 V–Cr (2.41 to 2.95 Å), 12.2 Cr–Cr (2.91 to 3.07 Å), 12.2 Cr–Ga (2.65 to 2.71 Å), 12.2 V–Ga (2.66 to 2.74 Å) and 12.2 V–V (2.94 to 2.99 Å) bonds per nm², for the two new faces together.", "The slab's two sides differ, so its energy and stress are their means, and any pair of numbers is in the order of the terminations.", "The slab is bare and stoichiometric. A learned potential (PET-OMat) chose its cut and starting positions, from which r²SCAN relaxed it, with its middle held. A reconstruction may have been missed, and no other thickness was tried.", "The remaining notes are on the crystal's structure and ground state.", "r²SCAN puts the magnetic metals Cr, Fe and Co too low in energy beside many of their compounds, so one that has been made can seem unstable, most of all where that element is among its competing phases.", "r²SCAN can give a metal moments that are too large, or that the real one lacks, and can choose the wrong order.", "r²SCAN's large moments on V made several metals' volumes over 5% too large in our tests."], "values": {"mean_surface_energy_J_per_m2": 2.23, "work_function_eV": [3.72, 4.26], "mean_tensile_surface_stress_averaged_over_directions_N_per_m": 0.4, "outer_atoms_move_out_from_slab_middle_A": [{"Cr": -0.09, "V": -0.09}, {"V": -0.14, "Cr": -0.21}], "moment_within_spheres_of_topmost_atoms_μB": [{"Cr": 3.25, "V": 2.0}, {"Cr": 3.02, "V": 2.0}], "their_moment_within_spheres_in_the_crystal_μB": [{"Cr": 2.47, "V": 1.74}, {"Cr": 2.47, "V": 1.74}]}, "structure": {"cell": {"a": 6.796, "c": 8.357}, "sites": [["V", "9d", 0.7463, 0, 0], ["Cr", "9e", 0.2607, 0, 0.5], ["Ga", "6c", 0, 0, 0.2554]], "relaxed_in": "r²SCAN", "starting_structure": "a calculated one from the Open Quantum Materials Database", "slab": {"atoms": 24, "thickness_A": 10.2, "surface_cell": {"a": 4.81, "b": 6.8, "gamma": 90.0}}}, "ground_state": {"method": "r²SCAN", "program": "dft", "energy_above_hull_meV_per_atom": 42, "magnetic_order": "ferrimagnetic"}, "notes_on_the_results": {"notes": ["Another cut of this face gives 2.25 J/m², as the mean of its two sides.", "Another cut of this face gives 2.35 J/m²."]}, "run_times": {"this_property": ["The learned potential PET-OMat, first guess at the structure, which DFT may not use (8 atoms): 8 s on 4 vCPUs (Intel Xeon).", "The learned potential PET-OMat, screening and relaxations of candidate slabs, 3 runs (at most 96 atoms): from 53 s (1 face) to 2.6 min (12 faces) on 16 vCPUs, summing to 4.5 min.", "r²SCAN relaxation in a fixed cell, 8 runs (spin-polarised, cell with vacuum): from 79 s (24 atoms, 48 k-points, 6 steps) to 10 min (48 atoms, 24 k-points, 5 steps) on 16 vCPUs, summing to 37 min.", "r²SCAN single point, 14 runs (spin-polarised): from 62 s (16 atoms, 896 k-points) to 11 min (48 atoms, 48 k-points, cell with vacuum) on 16 vCPUs, summing to 53 min.", "Together these used 25 vCPU-hours.", "These runs were for 8 cuts of its faces together."]}}